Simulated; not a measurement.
{"material": "amorphous Al₈₀Mg₂₀ oxynitride with 9% N", "nominal_atomic_percent": {"Al": 34.19, "Mg": 8.55, "N": 5.15, "O": 52.11}, "how_its_cells_were_made": "The learned potential PET-MAD-S 1.6 cooled 6 melts of about 98 atoms (starting temperature 3100 to 3500 K) at 68 to 77 K/ps, with its pressure corrected to DFT's, to 45% of their starting temperature, and then to 300 K in a few ps. VASP, in r²SCAN+rVV10 without spin, then relaxed each glass's atoms and volume at 0 K. Springs kept the hot anions from pairing. So fast a quench leaves more disorder than a real glass has, and the composition may really crystallise or unmix.", "cell": "Number 5 of 6. One cell's values scatter about the glass's.", "atoms_in_the_cell": {"Al": 33, "Mg": 8, "N": 5, "O": 50}, "structure": {"method": "A learned potential's quench, last relaxed in r²SCAN+rVV10 by our DFT code.", "cubic_cell_side_angstrom": 10.254, "positions_angstrom": {"Al": [[8.84, 5.55, 2.33], [2.8, 4.92, 9.81], [6.71, 8.12, 9.96], [0.08, 8.79, 8.36], [3.49, 4.29, 5.37], [0.56, 5.94, 7.88], [3.09, 7.7, 8.71], [3.06, 0.36, 5.51], [1.86, 0.21, 9.03], [6.24, 4.92, 2.23], [8.8, 0.16, 10.16], [8.05, 3.03, 4.24], [5.02, 2.5, 0.52], [4.11, 1.05, 2.62], [1.52, 3.07, 7.84], [8.23, 9.03, 4.79], [9.93, 1.4, 2.35], [2.66, 7.39, 5.86], [6.27, 4.31, 6.3], [0.6, 4.02, 0.56], [3.22, 4.12, 2.38], [7.78, 6.68, 7.76], [7.52, 9.67, 7.31], [7.11, 0.77, 2.39], [7.95, 3.18, 0.46], [0.27, 6.57, 4.56], [0.72, 3.51, 3.53], [3.72, 8.93, 0.93], [6.83, 1.88, 8.3], [1.47, 6.64, 1.85], [0.24, 0.81, 6.15], [6.33, 8.0, 2.56], [4.07, 2.52, 8.1]], "Mg": [[5.44, 7.44, 5.82], [4.76, 10.04, 8.2], [3.72, 6.87, 3.33], [8.98, 3.64, 7.41], [9.17, 8.48, 2.12], [1.69, 9.48, 3.46], [5.67, 1.67, 5.33], [5.63, 4.99, 9.31]], "N": [[3.24, 9.36, 9.47], [2.02, 4.97, 1.26], [1.11, 4.49, 8.97], [6.28, 3.82, 0.78], [8.44, 1.47, 1.23]], "O": [[6.47, 0.88, 6.89], [2.74, 8.92, 5.04], [5.29, 7.77, 3.87], [10.0, 6.79, 1.65], [8.13, 0.56, 8.62], [4.22, 0.96, 4.32], [5.11, 3.67, 5.16], [3.97, 3.63, 9.63], [5.27, 1.52, 9.24], [1.03, 9.97, 7.42], [5.56, 0.95, 1.62], [3.07, 10.04, 2.13], [7.48, 9.34, 3.08], [10.09, 5.05, 3.71], [3.81, 6.21, 9.27], [1.08, 6.48, 6.18], [0.25, 9.93, 9.78], [2.4, 3.84, 3.99], [4.56, 5.2, 2.64], [7.24, 6.51, 2.11], [2.26, 1.88, 8.88], [0.8, 2.7, 1.85], [0.04, 9.99, 2.59], [6.98, 6.48, 9.33], [7.78, 3.5, 5.9], [7.02, 1.68, 3.87], [9.18, 4.37, 0.96], [3.82, 1.03, 6.96], [8.11, 8.9, 0.48], [6.52, 5.99, 6.68], [5.71, 3.44, 7.74], [8.78, 8.22, 7.84], [6.28, 8.91, 8.47], [1.49, 0.9, 4.92], [9.25, 7.71, 4.24], [9.0, 10.23, 5.82], [3.77, 7.88, 7.12], [9.15, 5.57, 7.55], [9.66, 2.38, 3.89], [7.64, 4.38, 3.2], [3.74, 2.57, 1.82], [1.65, 7.07, 3.6], [2.95, 3.61, 6.93], [3.64, 6.05, 5.25], [0.19, 2.45, 6.91], [8.02, 3.06, 8.96], [1.22, 7.42, 8.63], [5.48, 8.37, 1.02], [2.9, 7.52, 1.48], [7.0, 8.61, 5.92]]}}, "density": {"method": "The volume that VASP's r²SCAN+rVV10 gave after the learned potential's quench.", "known_error": "It was 4% from the measured density (root mean square) in 45 oxide glasses and dense films.", "g_per_cm3": 3.01}, "thermal_conductivity": {"method": "Calculated by the harmonic theory of Allen and Feldman, in r²SCAN+rVV10 without spin, by our plane-wave PAW DFT code. That relaxed the cell's atoms again at its volume, to 0.003 eV/Å, and found its force constants by perturbation theory, at 500 eV and Γ. They were interpolated to 4×4×4 wavevectors, with the long-ranged forces of the Born charges. A mode's diffusivity sums its couplings to the others by the heat flux, and we gave that sum's delta function a Gaussian's standard deviation of 1.6 meV, which is four spacings of the lower half of the modes. The modes have Bose–Einstein statistics, and the structure is frozen at every temperature. Anharmonicity, the long free paths of sound waves, any electrons' heat and a film's interfaces are left out.", "known_error": "It usually reads low, and it failed its check on films. For about 55 bulk oxide glasses at room temperature, it gave a median 0.8 of the measured value, and 0.65 to 1.1 for eight in ten. About a quarter of those were measured as diffusivities, which we multiplied by our own heat capacities. For 19 oxide and nitride films the median was 0.8 too, but that range was 0.5 to 1.6, and it predicted the changes between one laboratory's films no better than assuming none. In–Zn and In–Ga–Zn oxides read 0.45 to 0.75, and no oxide of Hf or Zr could be checked. Other temperatures are nearly unchecked, and the cold values can be much lower still, as Si₃N₄'s was at 100 K.", "cautions": ["Some of these results are doubtful; see the notes after them."], "at_300_k_w_per_m_k": 1.53, "along_x_y_and_z_at_300_k_w_per_m_k": [1.65, 1.55, 1.4], "by_temperature_w_per_m_k": {"100 K": 0.621, "150 K": 0.969, "200 K": 1.22, "250 K": 1.4, "300 K": 1.53, "400 K": 1.7, "500 K": 1.79, "600 K": 1.85}, "notes_on_the_results": {"cautions": ["In this cell, halving or doubling the Gaussian changes the value at 100 K by 13%."]}}, "dielectric_response": {"method": "Perturbation theory in r²SCAN+rVV10 by our DFT code, on a shifted 2×2×2 mesh, with the ions' part from the harmonic modes at Γ. One soft mode can dominate that part in a cell.", "known_error": "These weren't themselves checked against measurements. In 356 oxide cells both constants were a median 2% above those of a method in VASP, whose static constant erred by about 25% against measured oxides. That one was 1.6 to 1.8 times too high for five of nine films with much La or Zr, and only 0.4 to 0.6 of the four highest measured constants, those of Nb₂O₅, SrTa₂O₆, LaLuO₃ and a bismuth borate.", "electronic_dielectric_constant": 2.87, "static_dielectric_constant": 7.73, "mean_born_charges_e": {"Al": 2.63, "Mg": 2.03, "N": -2.12, "O": -1.85}}, "run_times": ["r²SCAN+rVV10 relaxation, perturbation theory with a field and Allen–Feldman sums in our DFT code (96 atoms): 324 s on 16 vCPUs (AMD EPYC)."]}